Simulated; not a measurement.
{"material": "amorphous SiO₂/largely crystalline HfO₂ with an oxide layer of 50% Ce and 50% Sn", "family": "dipole layers between amorphous silica and largely crystalline hafnia", "design": {"dopant": "Sn", "codopant": "Ce", "share": 50}, "added_cations_1e14_per_cm2": {"Ce": 3.63, "Sn": 3.63}, "method": "Learned potentials made this structure. NEP89 quenched the two films, and PET-MAD relaxed them, and then, with every mass set to 25 u, melted the middle of the stack at 5000 K, held it at 3200 K for 4.5 ps, cooled it to 1400 K in 9 ps and then to 100 K, and relaxed it. r²SCAN at 500 eV (PAW, Γ point, dipole correction) then relaxed it for up to 12 steps, towards 0.12 eV/Å. Atoms tagged 0 stayed where the potentials put them, and those tagged 2 moved as one body. The undoped stacks' and crystalline oxides' values were calculated beforehand in the DFT code, with the same PAW files. A threshold shift is the vacuum step of a blank, which is the same stack with a layer of HfO₂, less this stack's.", "check_against_measurements": "This method missed its check: for six elements, differences between mean shifts were 0.32 V off, where 0.25 was allowed and predicting no change gives 0.44. That supports a large change's direction, and not its size. The other quantities are unchecked. No measured shift was compared for Ce. No measured shift was compared for Sn.", "limits": "There is no silicon channel, gate metal or fixed charge, and the layer was put at the interface by hand. The potentials have no explicit long-range electrostatics. PET-MAD's energies favour large dipoles more than r²SCAN's do, so it probably exaggerates differences between layers. The slab's free faces can set its gap. The melt's height is fixed by an assumed volume for each oxide, which the added thickness mostly repeats.", "note": "This is one small glass. Its step scatters from glass to glass by 0.6 to 1.2 V, depending on the layer, so only the mean of many is a prediction. A state's shares are as the DFT code divides it among the atoms, and another division would give other shares.", "zero_of_the_shifts": "The blank only adds HfO₂ to HfO₂, which should shift nothing, yet its vacuum step lies 0.26 ± 0.05 V from that of the stack with no layer, for an unknown cause. So the zero of these shifts is unsure by about that much, and those from the blank were mostly more negative than the measured ones.", "threshold_shift_of_all_cells_V": {"mean": -0.331, "standard_error": 0.055, "cells": 119, "mean_from_the_stack_with_no_layer": -0.073}, "r2SCAN": {"vacuum_step_hafnia_less_silica_eV": -1.426, "slab_gap_eV": 1.27, "highest_filled_state_shares": {"Si": 0.0, "O": 0.95, "Hf": 0.03, "Ce": 0.01, "Sn": 0.01}, "lowest_empty_state_shares": {"Si": 0.0, "O": 0.04, "Hf": 0.0, "Ce": 0.95, "Sn": 0.0}, "threshold_shift_V": 0.007, "largest_force_left_eV_per_angstrom": 0.319, "dopants": {"Ce": {"effective_coordination_number": 4.72, "oxygen_bond_angstrom": 2.223, "share_of_its_oxygens_on_Si": 0.11, "share_of_its_oxygens_on_Hf": 0.67}, "Sn": {"effective_coordination_number": 5.41, "oxygen_bond_angstrom": 2.059, "share_of_its_oxygens_on_Si": 0.2, "share_of_its_oxygens_on_Hf": 0.6}}, "Si_O_Si_bridges": 43, "oxygens_on_one_Si": 10, "O_O_bonds": 0}, "structure_from_the_learned_potentials": {"cell_angstrom": [10.5, 10.5, 29.0], "elements": "Si O O Si Si Si Si O O Si Si O Si O O O O O O Si O O Si O O O O Si O Si O Si O O O O O O Si O O O Si O Si O Si Si O Si O Si Si O O Si O O O O O O O Si O Si O O O O O O O O O Hf Hf Hf O O O Hf O Hf O Hf O Hf Hf Hf O O O Hf O O Hf Hf O O Hf Hf O O O Hf O O Hf O O Hf O O O O O Hf Hf O O Hf O O Hf O O Hf Hf O O O O O O O O O O O Hf O O O O O O O Ce O O Ce Sn O O O O O Sn O O O Ce O Sn Sn Ce O", "tags": "000110000011010101110110011001011111011101001111100011011110010010101010121212222212222122112112112121211122111211212122112212222111211211211122111111111111111111111111", "positions_angstrom": [[0.76, 0.581, 5.753], [4.452, 4.374, 7.919], [8.65, 3.185, 6.642], [1.152, 3.901, 12.702], [9.667, 4.601, 10.473], [4.683, 7.5, 6.452], [5.706, 1.906, 5.845], [0.191, 9.733, 6.46], [2.17, 0.05, 5.1], [8.631, 1.666, 6.053], [3.084, 9.035, 11.515], [4.373, 9.986, 11.315], [9.533, 9.768, 7.602], [6.245, 10.457, 13.519], [4.379, 6.017, 5.84], [0.627, 4.496, 11.2], [1.183, 1.844, 6.678], [1.717, 9.749, 10.949], [8.902, 6.047, 11.075], [6.727, 0.93, 12.303], [5.341, 3.475, 5.581], [7.174, 6.631, 9.02], [2.825, 8.694, 14.7], [3.704, 10.429, 7.356], [3.813, 7.754, 7.808], [5.501, 9.852, 8.962], [0.055, 7.131, 12.98], [9.352, 4.511, 7.246], [2.787, 3.875, 5.942], [8.773, 3.071, 12.827], [4.206, 8.718, 5.462], [0.637, 6.462, 14.353], [10.269, 10.112, 9.013], [6.232, 5.767, 12.718], [6.907, 0.023, 10.991], [9.985, 8.362, 10.795], [7.197, 1.58, 5.303], [5.989, 7.948, 10.869], [3.211, 4.348, 9.011], [3.018, 8.675, 13.074], [8.646, 0.603, 7.295], [3.722, 3.891, 10.473], [1.56, 3.396, 6.89], [2.054, 3.38, 8.435], [2.812, 7.381, 9.024], [8.039, 3.938, 13.996], [9.389, 7.452, 11.957], [5.083, 2.965, 10.558], [1.376, 8.12, 8.886], [7.62, 7.162, 7.601], [9.89, 1.242, 5.06], [4.726, 0.668, 8.386], [5.734, 9.475, 10.521], [5.574, 2.151, 11.996], [8.622, 8.436, 7.598], [0.613, 9.106, 9.934], [3.316, 7.756, 10.528], [4.555, 1.695, 9.645], [2.468, 2.981, 12.682], [9.582, 4.357, 8.842], [0.354, 4.46, 6.611], [9.097, 9.036, 15.275], [4.675, 0.869, 5.126], [4.265, 4.461, 6.295], [6.182, 4.115, 10.297], [3.661, 10.243, 5.73], [2.545, 5.806, 9.048], [8.454, 5.859, 7.017], [8.701, 3.567, 11.271], [5.608, 1.663, 7.462], [2.576, 4.512, 19.09], [6.298, 7.531, 6.714], [3.409, 8.526, 18.27], [6.543, 1.499, 23.938], [10.345, 3.533, 18.168], [5.105, 1.498, 22.412], [6.211, 1.6, 17.417], [10.361, 4.993, 22.408], [6.218, 10.247, 22.125], [8.988, 4.992, 23.876], [3.692, 6.753, 21.933], [10.355, 1.497, 22.409], [2.585, 2.062, 17.824], [5.103, 8.499, 22.418], [3.69, 10.251, 21.93], [7.691, 10.246, 23.51], [8.95, 3.238, 21.925], [3.8, 6.666, 19.668], [7.693, 6.746, 23.51], [7.694, 3.243, 23.508], [8.919, 8.878, 17.997], [4.636, 6.204, 17.764], [3.732, 8.503, 23.89], [5.323, 8.374, 17.141], [4.6, 1.495, 20.231], [8.943, 6.748, 21.926], [8.81, 10.048, 19.822], [8.919, 0.041, 16.662], [1.291, 8.498, 23.937], [10.26, 5.024, 20.304], [2.441, 6.748, 23.515], [4.091, 10.092, 19.708], [6.226, 3.246, 22.117], [6.996, 7.069, 18.105], [2.424, 10.252, 15.081], [0.766, 5.57, 18.423], [0.977, 3.245, 22.117], [6.549, 4.994, 23.938], [9.074, 3.395, 19.759], [10.304, 8.602, 20.181], [9.216, 5.918, 18.122], [2.442, 3.245, 23.511], [2.375, 2.587, 15.322], [4.83, 8.324, 20.336], [0.97, 6.747, 22.124], [0.477, 10.239, 17.429], [0.968, 10.249, 22.124], [8.441, 6.905, 19.844], [2.438, 10.249, 23.514], [8.984, 8.498, 23.88], [7.65, 3.2, 18.314], [1.312, 8.766, 18.665], [3.734, 1.498, 23.886], [3.699, 3.244, 21.929], [8.833, 7.305, 16.697], [6.218, 6.748, 22.127], [1.297, 4.995, 23.937], [10.355, 8.498, 22.41], [5.11, 4.995, 22.413], [1.704, 7.537, 14.96], [1.825, 6.933, 19.574], [10.341, 3.049, 13.247], [8.94, 10.248, 21.923], [1.613, 5.047, 16.666], [2.195, 0.024, 19.57], [6.544, 8.497, 23.94], [6.778, 9.553, 16.205], [7.719, 1.703, 16.082], [1.291, 1.501, 23.939], [4.944, 1.657, 15.78], [6.669, 6.043, 10.835], [9.867, 1.523, 20.269], [3.737, 4.996, 23.882], [8.984, 1.492, 23.883], [9.864, 6.108, 15.315], [7.583, 8.621, 20.32], [7.215, 4.831, 16.413], [5.258, 10.314, 18.05], [9.056, 3.531, 16.338], [10.188, 1.611, 15.958], [4.207, 8.331, 15.494], [2.622, 2.545, 19.863], [7.293, 8.914, 14.306], [5.164, 3.36, 17.911], [1.372, 5.13, 13.754], [5.031, 5.184, 20.223], [6.976, 7.142, 15.26], [4.733, 4.262, 14.82], [1.575, 1.065, 16.385], [8.092, 8.08, 12.645], [7.892, 0.637, 18.405], [7.618, 5.088, 20.041], [3.417, 4.164, 16.738], [8.12, 1.594, 12.767], [6.31, 4.994, 18.45], [6.485, 5.23, 14.557], [3.979, 2.103, 14.043], [0.487, 7.429, 17.441]]}, "structure_after_r2SCAN": {"cell_angstrom": [10.5, 10.5, 29.0], "elements": "Si O O Si Si Si Si O O Si Si O Si O O O O O O Si O O Si O O O O Si O Si O Si O O O O O O Si O O O Si O Si O Si Si O Si O Si Si O O Si O O O O O O O Si O Si O O O O O O O O O Hf Hf Hf O O O Hf O Hf O Hf O Hf Hf Hf O O O Hf O O Hf Hf O O Hf Hf O O O Hf O O Hf O O Hf O O O O O Hf Hf O O Hf O O Hf O O Hf Hf O O O O O O O O O O O Hf O O O O O O O Ce O O Ce Sn O O O O O Sn O O O Ce O Sn Sn Ce O", "tags": "000110000011010101110110011001011111011101001111100011011110010010101010121212222212222122112112112121211122111211212122112212222111211211211122111111111111111111111111", "positions_angstrom": [[0.76, 0.581, 5.753], [4.452, 4.374, 7.919], [8.65, 3.185, 6.642], [1.083, 3.607, 12.613], [9.643, 4.362, 10.443], [4.683, 7.5, 6.452], [5.706, 1.906, 5.845], [0.191, 9.733, 6.46], [2.17, 0.05, 5.1], [8.631, 1.666, 6.053], [2.965, 8.954, 11.471], [4.225, 9.963, 11.282], [9.533, 9.768, 7.602], [6.153, 10.191, 13.387], [4.379, 6.017, 5.84], [0.599, 4.246, 11.15], [1.183, 1.844, 6.678], [1.571, 9.647, 10.971], [8.895, 5.75, 11.064], [6.673, 0.751, 12.258], [5.341, 3.475, 5.581], [7.188, 6.685, 9.057], [2.711, 8.384, 14.62], [3.704, 10.429, 7.356], [3.813, 7.754, 7.808], [5.433, 9.808, 8.937], [0.062, 6.918, 12.861], [9.352, 4.511, 7.246], [2.787, 3.875, 5.942], [8.695, 2.815, 12.674], [4.206, 8.718, 5.462], [0.562, 6.146, 14.219], [10.205, 10.075, 9.046], [5.83, 5.692, 12.626], [6.836, -0.111, 10.923], [9.924, 8.12, 10.667], [7.197, 1.58, 5.303], [5.776, 7.889, 10.879], [3.218, 4.333, 9.014], [2.908, 8.549, 13.012], [8.646, 0.603, 7.295], [3.747, 3.88, 10.476], [1.56, 3.396, 6.89], [2.054, 3.38, 8.435], [2.764, 7.35, 8.965], [7.827, 3.715, 13.718], [9.392, 7.179, 11.833], [5.116, 2.953, 10.569], [1.341, 8.105, 8.802], [7.62, 7.162, 7.601], [9.89, 1.242, 5.06], [4.726, 0.668, 8.386], [5.593, 9.412, 10.49], [5.579, 2.037, 11.991], [8.622, 8.436, 7.598], [0.532, 9.0, 9.897], [3.222, 7.708, 10.478], [4.58, 1.686, 9.652], [2.328, 2.604, 12.489], [9.582, 4.357, 8.842], [0.354, 4.46, 6.611], [8.903, 8.714, 14.974], [4.675, 0.869, 5.126], [4.265, 4.461, 6.295], [6.224, 4.103, 10.367], [3.661, 10.243, 5.73], [2.516, 5.776, 9.009], [8.454, 5.859, 7.017], [8.715, 3.215, 11.107], [5.608, 1.663, 7.462], [2.365, 4.382, 18.721], [6.298, 7.531, 6.714], [3.206, 8.057, 18.028], [6.346, 1.078, 23.669], [9.984, 3.174, 17.853], [4.908, 1.076, 22.144], [5.965, 1.217, 17.207], [10.164, 4.572, 22.139], [6.02, 9.825, 21.857], [8.791, 4.571, 23.608], [3.494, 6.332, 21.664], [10.158, 1.076, 22.141], [2.314, 1.854, 17.596], [4.906, 8.078, 22.149], [3.492, 9.83, 21.661], [7.493, 9.825, 23.242], [8.752, 2.816, 21.656], [3.495, 6.256, 19.391], [7.496, 6.324, 23.242], [7.497, 2.821, 23.24], [8.687, 8.527, 17.72], [4.417, 5.777, 17.5], [3.535, 8.082, 23.621], [5.168, 7.99, 16.977], [4.648, 1.036, 19.959], [8.746, 6.326, 21.657], [8.562, 9.683, 19.552], [8.676, -0.324, 16.392], [1.094, 8.077, 23.669], [10.028, 4.593, 20.017], [2.243, 6.326, 23.246], [3.87, 9.667, 19.469], [6.029, 2.825, 21.848], [6.736, 6.714, 17.844], [2.286, 9.886, 15.117], [0.491, 5.238, 18.172], [0.78, 2.824, 21.848], [6.352, 4.572, 23.669], [8.804, 2.983, 19.506], [10.044, 8.22, 19.901], [8.952, 5.58, 17.86], [2.245, 2.824, 23.243], [2.153, 2.184, 15.059], [4.608, 7.886, 20.06], [0.772, 6.326, 21.856], [0.187, 9.92, 17.229], [0.77, 9.827, 21.855], [8.162, 6.539, 19.597], [2.241, 9.827, 23.245], [8.787, 8.076, 23.612], [7.299, 2.798, 18.116], [1.08, 8.423, 18.432], [3.536, 1.077, 23.618], [3.502, 2.823, 21.66], [8.654, 6.971, 16.43], [6.021, 6.327, 21.858], [1.1, 4.574, 23.669], [10.157, 8.077, 22.141], [4.912, 4.574, 22.145], [1.639, 7.188, 14.857], [1.544, 6.62, 19.364], [10.223, 2.873, 13.218], [8.743, 9.827, 21.655], [1.257, 4.656, 16.39], [2.016, -0.411, 19.243], [6.347, 8.075, 23.672], [6.602, 9.133, 15.962], [7.47, 1.359, 15.851], [1.094, 1.08, 23.67], [4.736, 1.262, 15.551], [6.678, 6.092, 10.89], [9.512, 1.109, 19.981], [3.54, 4.575, 23.614], [8.786, 1.071, 23.614], [9.712, 5.791, 15.058], [7.328, 8.244, 20.063], [6.845, 4.353, 16.167], [5.007, 9.924, 17.79], [8.793, 3.136, 16.06], [9.951, 1.249, 15.689], [4.124, 7.935, 15.283], [3.145, 2.568, 19.453], [7.087, 8.502, 14.063], [4.783, 2.945, 17.734], [1.373, 4.841, 13.644], [4.666, 4.605, 19.936], [6.883, 6.715, 15.009], [4.48, 3.825, 14.512], [1.323, 0.765, 16.26], [7.928, 7.599, 12.397], [7.606, 0.239, 18.122], [7.325, 4.718, 19.776], [3.106, 3.89, 16.289], [8.104, 1.315, 12.729], [6.048, 4.586, 18.167], [6.206, 4.863, 14.321], [3.768, 1.555, 13.805], [0.257, 7.072, 17.188]]}, "run_times": ["melt and quench of 2 cells with the learned potential PET-MAD, 64 runs (168 atoms): 2,200 to 5,643 s each on 4 vCPUs (AMD EPYC, Intel Xeon).", "r²SCAN relaxation, 127 runs (168 atoms): 482 to 7,716 s each on 16 vCPUs (AMD EPYC, Intel Xeon).", "HSE06 single point, 4 runs (168 atoms): 494 to 1,278 s each on 16 vCPUs (AMD EPYC, Intel Xeon)."]}